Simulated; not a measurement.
{"formula": "Cs2SiCl5F", "space_group": "I4mm", "property": "band gap", "method": {"name": "HSE06, without phonons or spin–orbit coupling, but for the values that name the coupling", "program": "dft"}, "values": {"band_gap_eV": 5.07, "gap_type": "direct", "valence_top_at": "Γ", "conduction_bottom_at": "Γ", "least_direct_gap_eV": 5.07, "band_gap_with_spin_orbit_eV": 5.07}, "structure": {"cell": {"a": 7.054, "c": 10.05}, "sites": [["Cs", "4b", 0, 0.5, 0], ["Si", "2a", 0, 0, 0.2474], ["Cl", "2a", 0, 0, 0.4698], ["Cl", "8c", 0.2247, 0.2247, 0.2484], ["F", "2a", 0, 0, 0.0832]], "relaxed_in": "r²SCAN+rVV10", "starting_structure": "a calculated one from the Alexandria database"}, "ground_state": {"method": "r²SCAN+rVV10", "program": "dft", "energy_above_hull_meV_per_atom": 9, "band_gap_eV": 4.16, "magnetic_order": "none"}, "notes_on_the_results": {"notes": ["Spin–orbit coupling doesn't change the gap in r²SCAN on this structure, and so is taken not to change HSE06's."], "on_the_method": {"known_error": "In our tests on ten ionic halides to which it gave 4 to 6 eV, HSE06 was 1.1 to 2.6 eV narrower than the measured band gap."}}, "run_times": {"this_property": ["HSE06 single point with band energies (9 atoms, 3×3×3 k-mesh, bands at 5 k-points): 20 s on 16 vCPUs (Intel Xeon).", "r²SCAN single point, 2 runs (9 atoms): 10 s (75 k-points) and 27 s (144 k-points) on 4 vCPUs (Intel Xeon).", "r²SCAN single point with band energies, 2 runs (9 atoms, 75 k-points): 13 s (bands at 8 k-points) and 43 s (bands at 42 k-points) on 4 vCPUs (Intel Xeon).", "r²SCAN+SOC single point with band energies (9 atoms, 75 k-points, with a search for the band edges over many further k-points): 45 s on 16 vCPUs (Intel Xeon).", "Together these used 24 vCPU-minutes.", "Of these, the runs added for a study of the band edges with spin–orbit coupling (methods run: r²SCAN, r²SCAN+SOC) used 18 vCPU-minutes.", "A calculation may also rest on runs that weren't added for it."]}}